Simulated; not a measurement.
{"formula": "Cu2HgSiTe3S", "space_group": "Cm", "property": "point defect", "of": {"defect": "F on Te's site", "site": ["Te", "2a", 0.6353, 0, 0.1895]}, "method": {"name": "HSE06 supercell at one k-point, with the atoms held where r²SCAN+rVV10 left them after a search in PBEsol, and corrected for its size", "program": "VASP 6.6.1, with our DFT code for the band gap and the permittivities, and pydefect 0.10.1 for the correction"}, "notes": ["Charges from +1 to −1 were calculated, in a supercell of 48 atoms whose images lie 11.0 Å apart. There, at one mean-value k-point, away from Γ, VASP relaxed 13 defect structures with PBEsol, and then, with r²SCAN+rVV10, the best at each charge that the defect held. A relaxation stops, often at its first step in the second functional, once it is predicted to gain under 4 meV more in the first or 8 meV in the second, and that gain is counted. One that runs out of steps may have up to 50 meV left. The size correction (after Kumagai and Oba) uses a static permittivity of 12.1 to 16.6 by axis, from our DFT code's perturbation theory with r²SCAN. That functional gives this crystal a direct gap of only 0.38 eV, so the permittivity is a rough one, from a coarse k-mesh that avoids the points of high symmetry. Of two sites it is on the one that is lowest at a charge of +1, by 0.18 eV in PBEsol. Its other charges were started only there, and on another site its levels may differ.", "Only the nearest neighbours are listed, so longer bonds may be left out.", "The remaining notes are on the crystal's structure and ground state.", "r²SCAN+rVV10 puts Cu's and Ag's filled d levels too high, so such a compound's gap is typically 0.6 to 1.1 eV too narrow, and can close."], "caution": "Some of these results are doubtful; see the notes after them.", "structure": {"cell": {"a": 8.411, "b": 8.466, "c": 7.002, "beta": 125.91}, "sites": [["Cu", "4b", 0, 0.2233, 0], ["Hg", "2a", 0.5018, 0, 0.4775], ["Si", "2a", 0.0093, 0, 0.455], ["Te", "2a", 0.6353, 0, 0.1895], ["Te", "4b", 0.1296, 0.2261, 0.7465], ["S", "2a", 0.0992, 0, 0.2227]], "relaxed_in": "r²SCAN+rVV10", "starting_structure": "a calculated one from the Open Quantum Materials Database"}, "values": {"host_band_gap_eV": 0.79}, "ground_state": {"method": "r²SCAN+rVV10", "program": "our DFT code", "energy_above_hull_meV_per_atom": 45, "magnetic_order": "none"}, "notes_on_the_results": {"notes": ["VASP then ran HSE06 on three of the defect's structures and on the perfect cell, with the atoms held. Those are the states that were stable in r²SCAN or might become so, and the hybrid hasn't tested any other charge. The valence-band top is the perfect cell's highest level, moved by r²SCAN's step from its k-point to the true top, and the gap of 0.8 eV is HSE06's by our DFT code. These values leave out spin–orbit coupling, which narrows the ground state's gap by 0.06 eV.", "As the Fermi level rises through the gap, the defect's charge seems to go from +1 to −1. (+1/−1) isn't settled: at a charge of 0, not every starting structure settled in the search for a distortion that traps its electron. Whatever that state's energy, the charges +1 and −1 cross 0.64 eV above the valence-band top and 0.14 eV below the conduction-band bottom, so the donor level is at least that deep. The charge of −1 may not be stable at all, since the state at a charge of 0 may lie lower.", "Counting from the valence-band top, the study from r²SCAN+rVV10's energies, in the same gap, has (+1/−1) unsettled at 0.47 eV.", "At a charge of +1, it has 1 Si at 1.61 Å, where Te had 1 Si at 2.55 Å, 2 Cu at 2.60 Å and 1 Hg at 2.83 Å (of which 2 Cu are now 3.67 Å away and 1 Hg is now 3.93 Å away), and lies 1.0 Å off the site. At a charge of −1, it has 1 Si at 1.62 Å and 1 Hg at 2.66 Å, where Te had 1 Si at 2.55 Å, 2 Cu at 2.60 Å and 1 Hg at 2.83 Å (of which 2 Cu are now 3.45 to 3.49 Å away), and lies 1.3 Å off the site, and one Hg atom has moved 1.8 Å towards the defect's site.", "Not every starting structure settled in the search for a distortion that traps an electron at a charge of +1, so a lower state at a charge of 0 may have been missed.", "These further numbers aren't settled. By HSE06's own states, at +1, 0 and −1, (+1/0) lies 0.19 eV inside the conduction band. The energy of so spread a hole depends on the cell. At its one k-point, the perfect crystal's highest filled level lies 0.39 eV below the valence-band top, and the hole gains up to 0.11 eV by exchange with itself."], "on_the_method": {"known_error": "Twenty donors' levels were 0.13 eV from measured ones on average, but the eight deeper than 0.1 eV were 0.3 off and the worst 1.2."}}, "run_times": {"this_property": ["Our DFT code, r²SCAN single point, 2 runs (8 atoms): 10 s (48 k-points) and 29 s (200 k-points) on 4 vCPUs (AMD EPYC).", "Our DFT code, r²SCAN single point with band energies (8 atoms, 120 k-points, bands at 172 k-points): 16 s on 16 vCPUs (AMD EPYC).", "Our DFT code, r²SCAN single point with band energies (8 atoms, 120 k-points, bands at 10 k-points): 18 s on 4 vCPUs (AMD EPYC).", "Our DFT code, HSE06 single point with band energies, 2 runs (8 atoms, 75 k-points): 2.0 min (bands at 2 k-points) and 2.6 min (bands at 5 k-points) on 16 vCPUs (AMD EPYC).", "Our DFT code, HSE06 single point (8 atoms, 75 k-points): 38 s on 16 vCPUs (AMD EPYC).", "Our DFT code, r²SCAN single point with band energies (8 atoms, 100 k-points, bands at 4 k-points): 21 s on 4 vCPUs (Intel Xeon Platinum 8488C).", "Our DFT code, r²SCAN DFPT permittivity and Born charges with their ground state (8 atoms, 45 k-points): 9.5 min on 4 vCPUs (Intel Xeon 6975P-C).", "Our DFT code, r²SCAN DFPT Γ-point phonons with their ground state (8 atoms, 45 k-points): 36 min on 4 vCPUs (AMD EPYC 9R45).", "pydefect, finite-size charge corrections, 14 runs: 2 to 3 s each on 4 vCPUs (AMD EPYC), summing to 38 s.", "Its runs, timed or not, include those on the perfect crystal, and the semilocal search for the defect's structures."]}}